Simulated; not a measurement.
{"film": "organosilicate glass (SiCOH) with one methyl group to three Si", "guest": "Ru", "charge": "+1", "method": "Plane-wave PAW DFT in our DFT code, at Γ, in fixed periodic cells with one added atom of the guest. Many starts were proposed by a learned potential, and r²SCAN found every structure here, with a cutoff of 330 eV, coarse grids and a held total spin. Energies are single points at those structures, with a free spin and the program's search for lower electronic states, in r²SCAN, r²SCAN+rVV10 and PBEsol at 570 eV, and in HSE06 and DD-PBE0 at 510 eV. (The cutoffs are smooth, and the program's warnings quote their upper ends, 10% higher.) Another method may prefer another site, spin or path than r²SCAN's. DD-PBE0 is PBE0 with 1/ε∞ of exact exchange, here 0.48. A full shell with a wide gap was tested for a magnetic state only in r²SCAN. There is no spin–orbit coupling, and no thermal or zero-point term. A cell's highest filled and lowest empty Kohn–Sham levels are given where they lie at the guest, shifted for its images, which can put them outside the gap.", "cells": "The film is modelled by 5 periodic cells, with no surface, which were chosen from 12 for a low energy and a wide gap. Each was built from chosen groups, with no dangling bond, by Wooten, Winer and Weaire's bond switching on our own rough springs, at a chosen 1.72 g/cm³, so its chemistry is assumed, and a deposited film has more defects. The learned potential PET-MAD-S 1.6 then relaxed each, with or without a brief anneal, and kept whichever of 60 or more local disturbances lowered it, and r²SCAN+rVV10 relaxed it to zero stress. This record uses 3 of them.", "check_against_measurements": "This film and charge haven't been checked. In the method's main check, which it missed, singly charged ions' barriers in SiO₂ and As₂Se₃ were about a quarter too low. Six looser comparisons were from 56% too low to 31% too high, and four disputed or doubtful measurements were missed by factors of 2 to 9.", "known_errors": "Cells' barriers scatter by a median 21% of their mean. A missed chain leaves a barrier too high, and a missed site too low. Searched twice as hard from another seed, 11 barriers under 2.8 eV moved by a mean of 7% (37% at worst). Higher ones are usually too high: 11 moved by a mean of 12% (39% at worst), mostly downwards. The RPA, at r²SCAN's structures, differed from 113 full shells' barriers by a mean of 4%, and VASP's r²SCAN from 14 barriers by 1%. In cells four times as large, 9 barriers at charge +1 moved by a mean of 1.4%, and 3 other saddles weren't found again. Real films have rarer and deeper traps, and other defects, than a few small cells do.", "film_alone": {"atoms_in_a_cell": {"Si": 30, "C": 10, "O": 55, "H": 30}, "density_g_per_cm3": 1.79, "r²SCAN_permittivity_at_Γ_as_a_median_of_three_cells": {"static": 3.27, "optical": 2.07}, "gap_at_Γ_eV": {"r²SCAN": 6.36, "r²SCAN+rVV10": 6.22, "PBEsol": 5.68, "HSE06": 7.25, "DD-PBE0": 10.12}}, "definitions": "A cell's barrier is the highest top on the lowest chain of hops found that takes the guest from its lowest site to a site at least 10 Å away, and counts from the lowest site. The search, in r²SCAN, pulled the guest from the low sites in many directions, ran elastic bands between some of them, converged the saddles that mattered, and relaxed to both sides of each. The other methods were run only at the first site and r²SCAN's one or two highest tops, so they can miss their own highest. It's that atom's own barrier, with no field and no other defect. The charge is the whole cell's, and the barrier has no correction for its images. The film's strain energy is that of its atoms as they stand, with the guest taken away, over the untouched film. Its lasting change compares the last site with the first, each emptied and relaxed. Two of the film's atoms count as bonded up to 0.33 Å over their covalent radii's sum, unless both are Si, Ge, B or P and they share two or more N, O or C neighbours. A bond is listed as broken or made only if their distance also changes by over 0.5 Å, and a metal's contacts with metals, Si or Ge aren't listed.", "this_charge's_mean_energy_over_the_stablest_at_mid-gap_eV": {"HSE06": 0.14}, "mean_barrier_eV": {"r²SCAN": 0.63, "r²SCAN+rVV10": 0.66, "PBEsol": 0.72, "HSE06": 0.59, "DD-PBE0": 0.63}, "methods_spread_percent_of_r²SCAN's": 21, "methods_agree_on_the_cells'_order": false, "rates": {"about": "log₁₀ of the rate a second of such a move, from each method's mean barrier, with an assumed prefactor of 10¹³ a second, no field, and the film and the charge unchanged. An error of 0.2 eV is 1.5 powers of ten at 400 °C.", "100 °C": {"r²SCAN": 4.5, "r²SCAN+rVV10": 4.1, "PBEsol": 3.3, "HSE06": 5.0, "DD-PBE0": 4.5, "r²SCAN's_slowest_and_fastest_cells": [3.8, 5.2]}, "400 °C": {"r²SCAN": 8.3, "r²SCAN+rVV10": 8.1, "PBEsol": 7.6, "HSE06": 8.6, "DD-PBE0": 8.3, "r²SCAN's_slowest_and_fastest_cells": [7.9, 8.7]}}, "by_cell": {"cell 1": {"search": "226 pulls and 20 bands met 98 sites and 24 converged saddles, in 8,732 force calls, of which the last 4,335 gained little or nothing.", "barrier_eV": {"r²SCAN": 0.57, "r²SCAN+rVV10": 0.6, "PBEsol": 0.75, "HSE06": 0.5, "DD-PBE0": 0.47}, "r²SCAN": {"lowest_site": {"film's_bonds_changed": "none", "neighbours_Å": "H 2.08, O 2.40, O 2.45, O 2.54, O 2.58, O 2.70", "guest's_Bader_charge_e": 0.79, "cell's_moment_μB": 3.0, "guest's_Hirshfeld_moment_μB": 2.69, "highest_filled_level": {"over_the_film's_valence_edge_eV": 1.86, "share_on_the_guest": 0.84}, "lowest_empty_level": {"over_the_film's_valence_edge_eV": 3.38, "share_on_the_guest": 0.85}, "film's_strain_energy_eV": 0.49, "atoms_within_3.6_Å_of_the_guest_xyz": "H -0.06 -1.91 0.81; O 1.90 0.80 1.22; O -0.65 2.05 -1.18; O -2.21 -1.22 -0.24; O -1.16 1.91 1.29; C 0.82 -1.99 1.48; O 1.41 -1.43 -1.81; Si 2.25 -0.82 1.35; O -1.06 -1.50 -2.61; O 0.39 0.68 -3.10; Si -1.46 2.85 -0.01; Si 0.42 -0.94 -3.03; H 0.46 -2.06 2.50; Si -2.46 -1.18 -1.87; O 3.17 -1.29 0.09; H 1.25 -2.96 1.20; O -0.43 0.51 3.37; O -2.27 -1.07 2.37; Si -0.32 2.11 -2.81; Si -0.62 2.03 2.83; Si -3.21 -1.17 1.07"}, "highest_top": {"distance_from_the_lowest_site_Å": 4.2, "film's_bonds_changed_since_then": "none", "neighbours_Å": "H 2.04, O 2.36, O 2.62", "guest's_Bader_charge_e": 0.8, "cell's_moment_μB": 3.0, "guest's_Hirshfeld_moment_μB": 2.77, "highest_filled_level": {"over_the_film's_valence_edge_eV": 1.36, "share_on_the_guest": 0.85}, "lowest_empty_level": {"over_the_film's_valence_edge_eV": 3.01, "share_on_the_guest": 0.87}, "film's_strain_energy_eV": 0.48, "atoms_within_3.6_Å_of_the_guest_xyz": "H -0.24 1.89 0.71; O -1.33 -0.82 1.77; C -1.18 1.91 1.34; O 2.05 -1.64 0.09; O 1.59 -0.56 -2.23; H -2.05 1.96 0.68; Si -1.33 0.61 2.64; Si 1.74 -2.00 -1.47; O 0.31 -2.74 -1.53; H -1.82 1.47 -2.15; O 2.80 0.37 1.54; O 1.95 1.98 -1.80; O -0.48 -3.17 0.90; Si 2.71 -1.25 1.54; Si -1.37 -2.47 2.07; H -1.07 2.89 1.82"}, "hops": [{"top_eV": 0.31, "neighbours_at_the_top_Å": "O 2.15, O 2.17, O 2.62, O 2.71", "next_site_eV": 0.19, "neighbours_there_Å": "O 2.16, O 2.22, O 2.48", "guest_moves_Å": 1.8, "film's_largest_move_Å": 0.6, "lesser_sites_passed": 1}, {"top_eV": 0.57, "neighbours_at_the_top_Å": "H 2.04, O 2.36, O 2.62", "next_site_eV": 0.11, "neighbours_there_Å": "H 2.05, H 2.17, O 2.36, O 2.45, O 2.46", "guest_moves_Å": 4.6, "film's_largest_move_Å": 1.5, "lesser_sites_passed": 3}, {"top_eV": 0.43, "neighbours_at_the_top_Å": "O 2.39, O 2.40, O 2.55", "next_site_eV": 0.06, "neighbours_there_Å": "O 2.27, O 2.27, O 2.68", "guest_moves_Å": 4.9, "film's_largest_move_Å": 0.8, "lesser_sites_passed": 1}, {"top_eV": 0.23, "neighbours_at_the_top_Å": "O 2.45, O 2.46, O 2.56, O 2.64, O 2.69", "next_site_eV": 0.05, "neighbours_there_Å": "O 2.42, O 2.42, O 2.55, O 2.71, O 2.71", "guest_moves_Å": 1.3, "film's_largest_move_Å": 0.2}], "film's_bonds_changed_at_the_end": "none", "lasting_change_in_the_film_eV": 0.0}}, "cell 2": {"search": "298 pulls and 8 bands met 92 sites and 21 converged saddles, in 8,176 force calls, of which the last 3,893 gained little or nothing.", "barrier_eV": {"r²SCAN": 0.68, "r²SCAN+rVV10": 0.71, "PBEsol": 0.73, "HSE06": 0.63, "DD-PBE0": 0.71}, "r²SCAN": {"lowest_site": {"film's_bonds_changed": "none", "neighbours_Å": "O 2.28, O 2.35, O 2.39, O 2.62", "guest's_Bader_charge_e": 0.78, "cell's_moment_μB": 3.0, "guest's_Hirshfeld_moment_μB": 2.71, "highest_filled_level": {"over_the_film's_valence_edge_eV": 2.12, "share_on_the_guest": 0.87}, "lowest_empty_level": {"over_the_film's_valence_edge_eV": 3.76, "share_on_the_guest": 0.81}, "film's_strain_energy_eV": 0.41, "atoms_within_3.6_Å_of_the_guest_xyz": "O 1.65 -0.16 -1.56; O -1.53 -1.67 0.61; O 0.52 0.64 2.24; O -1.22 2.09 1.01; O -1.46 -1.39 -1.98; Si -0.02 2.19 2.07; O 1.23 -2.62 -1.08; Si -2.49 -1.66 -0.75; Si 2.46 -1.56 -1.19; H 2.98 -0.56 0.97; Si 1.27 0.82 -2.83; O 1.01 2.29 -2.22; Si -0.96 -2.65 1.83; O -0.40 -1.70 3.02; O -0.04 0.19 -3.53; Si 0.40 -0.40 3.52; O -3.51 -0.40 -0.63"}, "highest_top": {"distance_from_the_lowest_site_Å": 8.6, "film's_bonds_changed_since_then": "none", "neighbours_Å": "O 2.26, O 2.31", "guest's_Bader_charge_e": 0.78, "cell's_moment_μB": 3.0, "guest's_Hirshfeld_moment_μB": 2.77, "highest_filled_level": {"over_the_film's_valence_edge_eV": 1.29, "share_on_the_guest": 0.89}, "lowest_empty_level": {"over_the_film's_valence_edge_eV": 2.88, "share_on_the_guest": 0.85}, "film's_strain_energy_eV": 0.5, "atoms_within_3.6_Å_of_the_guest_xyz": "O 2.15 0.67 0.23; O -2.17 0.15 -0.76; O -1.36 2.45 0.14; Si -1.94 1.74 -1.19; O -0.83 1.41 2.51; O 2.36 -1.44 -1.32; O -0.89 1.87 -2.41; Si -0.64 2.73 1.59; Si 3.14 -0.10 -0.90; Si 2.23 2.33 0.52; O 0.97 2.84 1.35; Si -3.22 -0.79 0.17; O -2.84 -0.43 1.69; H -0.26 -3.02 -1.49; H -1.87 -2.81 0.22"}, "hops": [{"top_eV": 0.25, "neighbours_at_the_top_Å": "O 2.35, O 2.41, O 2.51, O 2.54", "next_site_eV": 0.07, "neighbours_there_Å": "O 2.29, O 2.29, O 2.38, O 2.46", "guest_moves_Å": 3.2, "film's_largest_move_Å": 0.5, "lesser_sites_passed": 1}, {"top_eV": 0.45, "neighbours_at_the_top_Å": "O 2.44, O 2.48, O 2.50", "next_site_eV": 0.33, "neighbours_there_Å": "O 2.39, O 2.42, O 2.52, O 2.56", "guest_moves_Å": 3.3, "film's_largest_move_Å": 0.2, "lesser_sites_passed": 1}, {"top_eV": 0.44, "neighbours_at_the_top_Å": "O 2.32, O 2.46, O 2.51, O 2.64", "next_site_eV": 0.32, "neighbours_there_Å": "O 2.16, O 2.18, O 2.62", "guest_moves_Å": 1.3, "film's_largest_move_Å": 0.4}, {"top_eV": 0.42, "neighbours_at_the_top_Å": "O 2.19, O 2.20, O 2.47", "next_site_eV": 0.27, "neighbours_there_Å": "O 2.31, O 2.32, O 2.62", "guest_moves_Å": 1.7, "film's_largest_move_Å": 0.2}, {"top_eV": 0.36, "neighbours_at_the_top_Å": "O 2.23, O 2.32, O 2.56", "next_site_eV": 0.26, "neighbours_there_Å": "O 2.18, O 2.24, O 2.52", "guest_moves_Å": 1.3, "film's_largest_move_Å": 0.2}, {"top_eV": 0.68, "neighbours_at_the_top_Å": "O 2.26, O 2.31", "next_site_eV": 0.27, "neighbours_there_Å": "O 2.27, O 2.32, O 2.43, O 2.54", "guest_moves_Å": 5.4, "film's_largest_move_Å": 0.4, "lesser_sites_passed": 3}], "film's_bonds_changed_at_the_end": "none", "lasting_change_in_the_film_eV": 0.0}}, "cell 3": {"search": "241 pulls and 7 bands met 107 sites and 26 converged saddles, in 7,908 force calls, of which the last 3,858 gained little or nothing.", "barrier_eV": {"r²SCAN": 0.65, "r²SCAN+rVV10": 0.65, "PBEsol": 0.67, "HSE06": 0.64, "DD-PBE0": 0.71}, "r²SCAN": {"lowest_site": {"film's_bonds_changed": "none", "neighbours_Å": "H 2.20, O 2.32, O 2.39, O 2.41, O 2.61", "guest's_Bader_charge_e": 0.78, "cell's_moment_μB": 3.0, "guest's_Hirshfeld_moment_μB": 2.7, "highest_filled_level": {"over_the_film's_valence_edge_eV": 1.94, "share_on_the_guest": 0.85}, "lowest_empty_level": {"over_the_film's_valence_edge_eV": 3.67, "share_on_the_guest": 0.79}, "film's_strain_energy_eV": 0.36, "atoms_within_3.6_Å_of_the_guest_xyz": "H 0.48 1.53 -1.50; O 1.52 0.09 1.74; O -0.78 -2.01 -1.03; O -1.74 0.64 1.55; O -2.44 -0.09 -0.91; H -1.24 2.09 -1.66; C -0.20 2.38 -1.75; Si -2.02 -1.32 -1.90; Si -2.99 0.65 0.44; O 2.57 -0.75 -1.81; Si 1.07 -1.04 2.87; O 1.04 -2.46 2.13; Si 2.94 0.94 1.57; O -0.42 -0.70 3.38; H -0.77 0.12 -3.48; O 0.18 3.47 0.87"}, "highest_top": {"distance_from_the_lowest_site_Å": 1.6, "film's_bonds_changed_since_then": "none", "neighbours_Å": "O 2.23, O 2.42, O 2.44, O 2.58, O 2.64, O 2.65", "guest's_Bader_charge_e": 0.75, "cell's_moment_μB": 3.0, "guest's_Hirshfeld_moment_μB": 2.65, "highest_filled_level": {"over_the_film's_valence_edge_eV": 1.87, "share_on_the_guest": 0.81}, "lowest_empty_level": {"over_the_film's_valence_edge_eV": 3.46, "share_on_the_guest": 0.83}, "film's_strain_energy_eV": 0.46, "atoms_within_3.6_Å_of_the_guest_xyz": "O -0.15 -0.88 -2.05; O -1.15 1.96 0.83; O 1.64 -1.24 1.33; H -1.79 -1.61 0.65; O -1.75 1.03 -1.59; O 0.15 0.48 2.59; O 2.08 1.31 0.99; Si 1.67 0.20 2.11; Si -2.35 1.91 -0.34; Si -1.15 1.47 2.42; Si -1.43 -0.07 -2.76; O 1.60 -2.53 -0.94; Si 0.40 -2.44 -2.00; Si 2.59 -1.95 0.18; C -2.82 -1.66 1.03"}, "hops": [{"top_eV": 0.65, "neighbours_at_the_top_Å": "O 2.23, O 2.42, O 2.44, O 2.58, O 2.64, O 2.65", "next_site_eV": 0.41, "neighbours_there_Å": "H 1.95, O 2.32, O 2.47, O 2.65, O 2.71", "guest_moves_Å": 2.9, "film's_largest_move_Å": 1.5, "lesser_sites_passed": 1}, {"top_eV": 0.52, "top_is": "the highest point of a pull or a band, as no saddle converged", "neighbours_at_the_top_Å": "H 2.00, H 2.37, O 2.38, O 2.49, O 2.53", "next_site_eV": 0.37, "neighbours_there_Å": "H 1.92, O 2.31, O 2.49, O 2.65, O 2.71", "guest_moves_Å": 0.5, "film's_largest_move_Å": 2.3, "lesser_sites_passed": 1}, {"top_eV": 0.49, "neighbours_at_the_top_Å": "H 1.94, H 2.22, O 2.25, O 2.68", "next_site_eV": 0.09, "neighbours_there_Å": "O 2.32, O 2.34, O 2.48, O 2.52", "guest_moves_Å": 3.3, "film's_largest_move_Å": 0.8, "lesser_sites_passed": 1}, {"top_eV": 0.2, "neighbours_at_the_top_Å": "O 2.22, O 2.23", "next_site_eV": 0.05, "neighbours_there_Å": "H 2.27, O 2.35, O 2.39, O 2.45", "guest_moves_Å": 2.3, "film's_largest_move_Å": 0.4, "lesser_sites_passed": 1}, {"top_eV": 0.55, "neighbours_at_the_top_Å": "O 2.32, O 2.43, O 2.66", "next_site_eV": 0.2, "neighbours_there_Å": "H 2.12, O 2.31, O 2.35, O 2.47", "guest_moves_Å": 4.5, "film's_largest_move_Å": 0.2, "lesser_sites_passed": 1}, {"top_eV": 0.49, "top_is": "the highest point of a pull or a band, as no saddle converged", "neighbours_at_the_top_Å": "H 2.04, H 2.36, O 2.43, O 2.60", "next_site_eV": 0.2, "neighbours_there_Å": "O 2.23, O 2.25, H 2.25", "guest_moves_Å": 3.0, "film's_largest_move_Å": 0.8, "lesser_sites_passed": 1}], "film's_bonds_changed_at_the_end": "none", "lasting_change_in_the_film_eV": 0.0}}}, "run_times": ["further relaxations at one charge, in r²SCAN at the searches' cutoff, in our DFT code, 3 runs (126 atoms): 177 to 217 s each on one H200.", "a stretch of the search for hops, in r²SCAN at the searches' cutoff, in our DFT code, 3 runs (126 atoms): 3,100 to 3,588 s each on one H200.", "bands that could complete a lower chain, in r²SCAN at the searches' cutoff, in our DFT code, 2 runs (126 atoms): 54 to 174 s each on one H100.", "single points in r²SCAN, with the search for lower states, in our DFT code, 9 runs (125 to 126 atoms): 86 to 1,317 s each on 8 vCPUs (AMD EPYC, Intel Xeon).", "single points in r²SCAN, then r²SCAN+rVV10, then PBEsol, with the search for lower states, in our DFT code, 8 runs (126 atoms): 188 to 519 s each on 8 vCPUs (AMD EPYC, Intel Xeon).", "single points in HSE06, then DD-PBE0, with the search for lower states, in our DFT code, 8 runs (126 atoms): 39 to 91 s each on one H200.", "relaxations of the film with the guest taken out, in r²SCAN at the searches' cutoff, in our DFT code, 3 runs (125 atoms): 194 to 210 s each on 4 vCPUs (AMD EPYC)."]}